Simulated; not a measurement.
{"formula": "Ca2Hf7O16", "space_group": "R-3", "property": "point defect", "of": {"defect": "interstitial H"}, "method": {"name": "DD-RSH-CAM supercell at one k-point, with the atoms held where r²SCAN left them after a search in PBEsol, and corrected for its size", "program": "VASP 6.6.1, with our DFT code for the band gap and the permittivities, and pydefect 0.10.1 for the correction", "known_error": "Hydrogen's levels were 0.13 eV from measured ones on average in eight semiconductors, though in wide gaps it came out deep where a shallow state is also seen."}, "notes": ["Charges from +1 to −1 were calculated, in a supercell of 75 atoms whose images lie 9.5 Å apart. There, at one mean-value k-point, away from Γ, VASP relaxed eleven defect structures with PBEsol, and then, with r²SCAN, the best at each charge that the defect held. A relaxation stops, often at its first step in the second functional, once it is predicted to gain under 4 meV more in the first or 8 meV in the second, and that gain is counted. One that runs out of steps may have up to 50 meV left. The size correction (after Kumagai and Oba) uses a static permittivity of 18.3 to 18.9 by axis.", "Only its likeliest places were calculated, so a lower one may have been missed. Only the nearest neighbours are listed, so longer bonds may be left out.", "The remaining notes are on the crystal's structure and ground state.", "The gap in r²SCAN is typically 20 to 30% too narrow, by our tests."], "caution": "Some of these results are doubtful; see the notes after them.", "values": {"host_band_gap_eV": 7.1, "stable_charges": null, "transition_levels": [{"charges": "+1/-1", "above_valence_band_eV": null, "below_conduction_band_eV": null}]}, "structure": {"cell": {"a": 6.327, "c": 26.355}, "sites": [["Ca", "6c", 0, 0, 0.3333], ["Hf", "3a", 0, 0, 0], ["Hf", "18f", 0.0016, 0.3725, 0.8859], ["O", "6c", 0, 0, 0.238], ["O", "6c", 0, 0, 0.4263], ["O", "18f", 0.0076, 0.2882, 0.9596], ["O", "18f", 0.0135, 0.2876, 0.1361]], "relaxed_in": "r²SCAN", "starting_structure": "a calculated one from the Materials Project"}, "ground_state": {"method": "r²SCAN", "program": "our DFT code", "energy_above_hull_meV_per_atom": 3, "magnetic_order": "none"}, "notes_on_the_results": {"notes": ["VASP then ran DD-RSH-CAM on two of the defect's structures and on the perfect cell, with the atoms held. Those are the states that were stable in r²SCAN or might become so, and the hybrid hasn't tested any other charge. The valence-band top is the perfect cell's highest level, moved by r²SCAN's step from its k-point to the true top, and the gap of 7.1 eV is DD-RSH-CAM's by our DFT code. These values leave out spin–orbit coupling, which hardly changes the ground state's gap. DD-RSH-CAM's share of exact exchange falls from 100% at short range to 24% at long range, which is the inverse of the crystal's electronic permittivity, and is half way between at 0.3 Å. Where a band edge is made of d levels whose shell isn't full, DD-RSH-CAM's gap can be far too wide: by 1 to 3 eV in the monoxides from MnO to NiO (Liu et al., 2020, J. Phys.: Condens. Matter 32, 015502). In our tests it is 0.7 eV too wide in TiO₂, whose shell is empty, and in LiCoO₂, whose cobalt has no moment, it is 6.5 eV where HSE06 gives 4.2.", "As the Fermi level rises through the gap, the defect's charge seems to go from +1 to −1. (+1/−1) isn't settled: at a charge of 0, the search for a trapped electron found only one that has at most a quarter of its orbital on any one atom, and whose depth this method can't give. Such a carrier can still be a small polaron that one atom shares with its neighbours. By r²SCAN or r²SCAN+rVV10, with the self-interaction taken out, most that we examined had over two thirds of their orbital on seven atoms. Whatever that state's energy, the charges +1 and −1 cross 4.45 eV above the valence-band top and 2.66 eV below the conduction-band bottom, so the donor level is at least that deep. The charge of −1 may not be stable at all, since the state at a charge of 0 may lie lower.", "Counting from the valence-band top, the study from r²SCAN's energies, in HSE06's gap of 6.0 eV, has (+1/−1) unsettled at 3.40 eV.", "At a charge of +1, it has 1 O at 0.98 Å. At a charge of −1, it has 8 O at 2.21 to 2.43 Å and 6 Hf at 2.33 to 2.39 Å."]}, "run_times": {"this_property": ["Our DFT code, r²SCAN DFPT permittivity and Born charges with their ground state (25 atoms, 32 k-points, further k-points of its own for the field's response): 31 s on 16 vCPUs (Intel Xeon).", "Our DFT code, RPA@r²SCAN dielectric matrix at one q-point with its ground state (25 atoms, 4 k-points, 1,271 empty bands, 150 eV screening cutoff): 51 s on 16 vCPUs (AMD EPYC).", "Our DFT code, DD-RSH-CAM single point (25 atoms, 25 k-points): 64 s on 16 vCPUs (AMD EPYC).", "Our DFT code, DD-RSH-CAM's screened stand-in single point with band energies (25 atoms, 25 k-points, bands at 2 k-points): 2.2 min on 16 vCPUs (AMD EPYC).", "Our DFT code, r²SCAN single point (25 atoms, 32 k-points): 12 s on 4 vCPUs (Intel Xeon 6975P-C).", "Our DFT code, HSE06 single point with band energies (25 atoms, 25 k-points, bands at 2 k-points): 86 s on 16 vCPUs (AMD EPYC).", "Our DFT code, r²SCAN single point with band energies (25 atoms, 81 k-points, bands at 4 k-points): 24 s on 4 vCPUs (Intel Xeon 6975P-C).", "Our DFT code, r²SCAN DFPT Γ-point phonons, permittivity and Born charges with their ground state (25 atoms, 32 k-points, further k-points of its own for the field's response): 3.0 min on 4 vCPUs (AMD EPYC 9R45).", "pydefect, finite-size charge corrections, 18 runs: 2 to 3 s each on 4 vCPUs (AMD EPYC), summing to 43 s.", "Its runs, timed or not, include those on the perfect crystal, and the semilocal search for the defect's structures."]}}